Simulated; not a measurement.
{"formula": "Cs2MnTaS4", "space_group": "Fddd", "property": "band gap", "method": {"name": "HSE06, without phonons or spin–orbit coupling", "program": "dft", "known_error": "In our tests on 44 magnetic insulators of 3d metals, HSE06 missed the measured gap, mostly an edge of absorption, by 0.7 eV on average, and was usually too wide."}, "notes": ["The least direct gap is taken within one spin.", "HSE06's band edges were sought on its k-mesh, at points where the ground state's bands lie at or near their edges, and where its own levels pointed to a narrower gap. So a place that symmetry doesn't fix is usually taken from those bands, and is only rough.", "Spin–orbit coupling, which is left out, may change this gap.", "Coordinates of k are in the reciprocal axes of the conventional cell.", "The remaining notes are on the crystal's structure and ground state.", "r²SCAN+rVV10 can choose the wrong magnetic order, or give one to a crystal that really has none."], "caution": "Some of these results are doubtful; see the notes after them.", "values": {"band_gap_eV": 0.56, "gap_type": "indirect", "valence_top_at": "near k = (0.5, 0.05, 0.02)", "conduction_bottom_at": "near k = (0.03, 1, 1)", "least_direct_gap_eV": 0.92, "least_direct_gap_at": "near k = (0.5, 0.05, 0.02)", "band_gap_with_spin_orbit_eV": null}, "structure": {"origin_choice": 2, "cell": {"a": 5.638, "b": 14.147, "c": 24.625}, "sites": [["Cs", "16g", 0.125, 0.125, 0.3001], ["Mn", "8a", 0.125, 0.125, 0.125], ["Ta", "8b", 0.125, 0.125, 0.625], ["S", "32h", 0.1158, 0.2789, 0.8225]], "relaxed_in": "r²SCAN+rVV10", "starting_structure": "a calculated one from the Alexandria database"}, "ground_state": {"method": "r²SCAN+rVV10", "program": "dft", "energy_above_hull_meV_per_atom": 88, "band_gap_eV": 0.07, "band_gap_with_spin_orbit_eV": 0.06, "magnetic_order": "ferromagnetic", "kind_of_order_is_decided_in_this_method": false}, "notes_on_the_results": {"notes": ["Both edges belong to the minority spin.", "HSE06 can hold up moments and open a false gap in a compound of a 4d or 5d metal that is really a metal, as many ruthenates and molybdates are.", "HSE06 with spin–orbit coupling isn't set up here for magnets. The change that the coupling makes in r²SCAN+rVV10 would leave a gap of 0.55 eV, but what it does to this partly filled shell there needn't hold in HSE06.", "The remaining notes are on the crystal's structure and ground state.", "The magnetic order is undecided, since the lowest states are too close to rank with confidence.", "The gap depends on the order: in r²SCAN+rVV10 and on the same k-points, another state, with opposed spins and no net moment, has a gap of 0.20 eV.", "Calculated moments can open a gap as narrow as this crystal's in one that is really a metal, as r²SCAN's do in TaSe₂, though a real gap may also be wider."]}, "run_times": {"this_property": ["HSE06 single point with band energies, 2 runs (16 atoms, 24 k-points, spin-polarised): 31 s (bands at 3 k-points) and 1.9 min (bands at 14 k-points) on 16 vCPUs.", "HSE06 single point with band energies (16 atoms, 24 k-points, bands at 3 k-points, spin-polarised): 27 s on 32 vCPUs (AMD EPYC).", "PBEsol+U single point, 2 runs (16 atoms, 5 k-points, spin-polarised): 5 to 6 s each on 4 vCPUs (AMD EPYC).", "PBEsol+U search for the lowest filling of the orbitals (16 atoms, 5 k-points, spin-polarised, light settings): 25 s on 4 vCPUs (AMD EPYC).", "Together these used 55 vCPU-minutes."]}}